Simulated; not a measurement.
{"formula": "Sr5Al", "space_group": "P4/mmm", "property": "electric field gradients and quadrupole couplings", "method": {"name": "r²SCAN", "program": "dft", "known_error": "These runs use the DFT code's usual PAW data, as the ground state did."}, "notes": ["The gradients are for atoms at rest. Vzz is the tensor's principal value of largest size. A coupling is the size of eQVzz/h, for the isotope's tabulated quadrupole moment Q (Stone, IAEA, INDC(NDS)-0833, 2021). A site's number counts its element's sites in the structure's order.", "The gradients are those of the magnetic state, whose order, uneven filling of the orbitals or slight distortion can give a site a gradient or an asymmetry that the structure's symmetry forbids. Where it makes a site's atoms differ, the largest is given. An NQR line leaves out the hyperfine field of that order, which would split it."], "caution": "Some of these results are doubtful; see the notes after them.", "values": {"sites": {"Sr1": {"Vzz_1e21_V_per_m2": -2.38, "asymmetry": 0.0, "isotope": "87Sr", "quadrupole_coupling_size_MHz": 17.5, "highest_NQR_line_MHz": 2.92}, "Sr2": {"Vzz_1e21_V_per_m2": -0.69, "asymmetry": 0.0, "isotope": "87Sr", "quadrupole_coupling_size_MHz": 5.1, "highest_NQR_line_MHz": 0.851}, "Sr3": {"Vzz_1e21_V_per_m2": -2.13, "asymmetry": 0.0, "isotope": "87Sr", "quadrupole_coupling_size_MHz": 15.7, "highest_NQR_line_MHz": 2.62}, "Al": {"Vzz_1e21_V_per_m2": -1.24, "asymmetry": 0.0, "Vzz_axis": "along c", "isotope": "27Al", "quadrupole_coupling_size_MHz": 4.4, "highest_NQR_line_MHz": 1.32}}}, "structure": {"cell": {"a": 4.024, "c": 17.465}, "sites": [["Sr", "1a", 0, 0, 0], ["Sr", "2g", 0, 0, 0.3886], ["Sr", "2h", 0.5, 0.5, 0.1924], ["Al", "1d", 0.5, 0.5, 0.5]], "relaxed_in": "r²SCAN", "starting_structure": "a calculated one from the Alexandria database"}, "ground_state": {"method": "r²SCAN", "program": "dft", "energy_above_hull_meV_per_atom": null, "magnetic_order": "antiferromagnetic"}, "notes_on_the_results": {"notes": ["At Sr1, Sr2 and Sr3, a coarser mesh of k-points may change the gradient by up to a quarter, or by 0.04 × 10²¹ V/m² where it is small.", "The remaining notes are on the crystal's structure and ground state.", "DFT often gives a metal weak moments that the real one lacks, so this one's may not be real.", "We don't give the energy above the hull, which is in doubt."]}, "run_times": {"this_property": ["r²SCAN single point with electric field gradients (12 atoms, 338 k-points, spin-polarised): 2.2 min on 4 vCPUs (Intel Xeon).", "r²SCAN single point with electric field gradients on a coarser k-mesh as a check (12 atoms, 144 k-points, spin-polarised): 2.1 min on 4 vCPUs (Intel Xeon).", "Together these used 17 vCPU-minutes."]}}